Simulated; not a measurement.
{"series": "A free film of polar orthorhombic (Pca2₁) ZrO2 with (110) faces, 8 layers of cations thick, at its crystal's own lattice, with n × (HCl taken up) on each face of the cell", "what_changes": "the number n", "about": "These values are gathered from the members' own records, and the series may have further members that aren't given here. A pair of members is compared in the methods that have both. The methods disagree on it if two put it in opposite orders, each by more than any stated margin, and it's otherwise too close to tell if one is within that margin. Signs are counted likewise. A percentage is null where the mean size is within the margin. Agreement between methods doesn't show that they're right.", "quantities": [{"quantity": "the mean surface energy of its two faces, against free HCl at 0 K, in J/m²", "methods_and_checks": ["Single points, in VASP unless another code is named, on r²SCAN+rVV10 structures that the learned potential PET-MAD searched, at 0 K with static nuclei. One-shot HSE06 is HSE06's energy and levels on r²SCAN+rVV10's orbitals, without self-consistency. It hasn't been checked against measurements. A search with twice the effort, from another seed, found a lower form, by over 0.02 J/m², in 3 of 34 films with an ending or moved ions that keep their phase. The largest gain was 0.09 J/m², or 8% of their mean surface energy. The records give the forms so found, but a film with no such start may have missed as much."], "members": [{"member": "n = 1", "r²SCAN+rVV10": 0.704, "r²SCAN": 0.536, "PBEsol": 0.496, "LDA": 0.579, "one-shot HSE06": 0.451}, {"member": "n = 3", "r²SCAN+rVV10": -0.388, "r²SCAN": -0.364, "PBEsol": -0.424, "LDA": -0.697, "one-shot HSE06": -0.288}], "agreement": {"margin": 0.02, "all methods": {"on_each_member's_sign": {"agree": 2, "disagree": 0}, "on_each_pair's_order": {"agree": 1, "disagree": 0}}, "r²SCAN against r²SCAN+rVV10": {"on_each_member's_sign": {"agree": 2, "disagree": 0}, "on_each_pair's_order": {"agree": 1, "disagree": 0}, "mean_difference": -0.072, "mean_absolute_difference_as_percent_of_the_mean_size": 17.6, "mean_absolute_difference_in_changes_between_members_as_percent_of_their_mean_size": 17.6}, "PBEsol against r²SCAN+rVV10": {"on_each_member's_sign": {"agree": 2, "disagree": 0}, "on_each_pair's_order": {"agree": 1, "disagree": 0}, "mean_difference": -0.122, "mean_absolute_difference_as_percent_of_the_mean_size": 22.3, "mean_absolute_difference_in_changes_between_members_as_percent_of_their_mean_size": 15.8}, "LDA against r²SCAN+rVV10": {"on_each_member's_sign": {"agree": 2, "disagree": 0}, "on_each_pair's_order": {"agree": 1, "disagree": 0}, "mean_difference": -0.217, "mean_absolute_difference_as_percent_of_the_mean_size": 39.7, "mean_absolute_difference_in_changes_between_members_as_percent_of_their_mean_size": 16.8}, "one-shot HSE06 against r²SCAN+rVV10": {"on_each_member's_sign": {"agree": 2, "disagree": 0}, "on_each_pair's_order": {"agree": 1, "disagree": 0}, "mean_difference": -0.0765, "mean_absolute_difference_as_percent_of_the_mean_size": 32.3, "mean_absolute_difference_in_changes_between_members_as_percent_of_their_mean_size": 32.3}}}, {"quantity": "the film's energy over the compound's usual crystal, against free HCl at 0 K, in meV per cation", "methods_and_checks": ["Single points, in VASP unless another code is named, on r²SCAN+rVV10 structures that the learned potential PET-MAD searched, at 0 K with static nuclei. One-shot HSE06 is HSE06's energy and levels on r²SCAN+rVV10's orbitals, without self-consistency. It hasn't been checked against measurements. A search with twice the effort, from another seed, found a lower form, by over 0.02 J/m², in 3 of 34 films with an ending or moved ions that keep their phase. The largest gain was 0.09 J/m², or 8% of their mean surface energy. The records give the forms so found, but a film with no such start may have missed as much."], "members": [{"member": "n = 1", "r²SCAN+rVV10": 238.8, "r²SCAN": 205.4, "PBEsol": 196.2, "LDA": 208.0, "one-shot HSE06": 193.2}, {"member": "n = 3", "r²SCAN+rVV10": -77.8, "r²SCAN": -55.7, "PBEsol": -70.8, "LDA": -162.1, "one-shot HSE06": -21.1}], "agreement": {"margin": 3.0, "all methods": {"on_each_member's_sign": {"agree": 2, "disagree": 0}, "on_each_pair's_order": {"agree": 1, "disagree": 0}}, "r²SCAN against r²SCAN+rVV10": {"on_each_member's_sign": {"agree": 2, "disagree": 0}, "on_each_pair's_order": {"agree": 1, "disagree": 0}, "mean_difference": -5.65, "mean_absolute_difference_as_percent_of_the_mean_size": 17.5, "mean_absolute_difference_in_changes_between_members_as_percent_of_their_mean_size": 17.5}, "PBEsol against r²SCAN+rVV10": {"on_each_member's_sign": {"agree": 2, "disagree": 0}, "on_each_pair's_order": {"agree": 1, "disagree": 0}, "mean_difference": -17.8, "mean_absolute_difference_as_percent_of_the_mean_size": 15.7, "mean_absolute_difference_in_changes_between_members_as_percent_of_their_mean_size": 15.7}, "LDA against r²SCAN+rVV10": {"on_each_member's_sign": {"agree": 2, "disagree": 0}, "on_each_pair's_order": {"agree": 1, "disagree": 0}, "mean_difference": -57.6, "mean_absolute_difference_as_percent_of_the_mean_size": 36.4, "mean_absolute_difference_in_changes_between_members_as_percent_of_their_mean_size": 16.9}, "one-shot HSE06 against r²SCAN+rVV10": {"on_each_member's_sign": {"agree": 2, "disagree": 0}, "on_each_pair's_order": {"agree": 1, "disagree": 0}, "mean_difference": 5.55, "mean_absolute_difference_as_percent_of_the_mean_size": 32.3, "mean_absolute_difference_in_changes_between_members_as_percent_of_their_mean_size": 32.3}}}, {"quantity": "the film's gap, in eV", "methods_and_checks": ["Single points, in VASP unless another code is named, on r²SCAN+rVV10 structures that the learned potential PET-MAD searched, at 0 K with static nuclei. One-shot HSE06 is HSE06's energy and levels on r²SCAN+rVV10's orbitals, without self-consistency. The crystals' ionisation energies in HSE06, one-shot or self-consistent, against 9 from photoemission on oxides and GaN: 7% off on average (our mark is 10%), and 3 are too large in size; the changes between them are 71% off (mark 50%), and 24 of 27 go the right way. This missed our marks. A search with twice the effort, from another seed, found a lower form, by over 0.02 J/m², in 3 of 34 films with an ending or moved ions that keep their phase. The largest gain was 0.09 J/m², or 8% of their mean surface energy. The records give the forms so found, but a film with no such start may have missed as much. With hydrogen on the faces, the levels depend on which of several nearly tied arrangements is lowest. In 33 of our first 94 watered films with several forms, those within 0.1 eV of each other differed by over 0.5 eV in the vacuum's step, and by up to 1.9 eV, or 30% of an ionisation energy. One-shot gaps are wider than self-consistent ones by 10% in TiO2, 32% in CeO2, and within 5% of them in our other compounds that had both."], "members": [{"member": "n = 1", "r²SCAN+rVV10": 4.37, "one-shot HSE06": 5.59}, {"member": "n = 3", "r²SCAN+rVV10": 3.99, "one-shot HSE06": 5.09}], "agreement": {"margin": 0.05, "one-shot HSE06 against r²SCAN+rVV10": {"on_each_member's_sign": {"agree": 2, "disagree": 0}, "on_each_pair's_order": {"agree": 1, "disagree": 0}, "mean_difference": 1.16, "mean_absolute_difference_as_percent_of_the_mean_size": 27.8, "mean_absolute_difference_in_changes_between_members_as_percent_of_their_mean_size": 31.6}}}, {"quantity": "the crystal's ionisation energy through the film's faces, as their mean, in eV", "methods_and_checks": ["Single points, in VASP unless another code is named, on r²SCAN+rVV10 structures that the learned potential PET-MAD searched, at 0 K with static nuclei. One-shot HSE06 is HSE06's energy and levels on r²SCAN+rVV10's orbitals, without self-consistency. The crystals' ionisation energies in HSE06, one-shot or self-consistent, against 9 from photoemission on oxides and GaN: 7% off on average (our mark is 10%), and 3 are too large in size; the changes between them are 71% off (mark 50%), and 24 of 27 go the right way. This missed our marks. A search with twice the effort, from another seed, found a lower form, by over 0.02 J/m², in 3 of 34 films with an ending or moved ions that keep their phase. The largest gain was 0.09 J/m², or 8% of their mean surface energy. The records give the forms so found, but a film with no such start may have missed as much. With hydrogen on the faces, the levels depend on which of several nearly tied arrangements is lowest. In 33 of our first 94 watered films with several forms, those within 0.1 eV of each other differed by over 0.5 eV in the vacuum's step, and by up to 1.9 eV, or 30% of an ionisation energy. One-shot gaps are wider than self-consistent ones by 10% in TiO2, 32% in CeO2, and within 5% of them in our other compounds that had both."], "members": [{"member": "n = 1", "r²SCAN+rVV10": 8.04, "one-shot HSE06": 8.79}, {"member": "n = 3", "r²SCAN+rVV10": 8.66, "one-shot HSE06": 9.41}], "agreement": {"margin": 0.05, "one-shot HSE06 against r²SCAN+rVV10": {"on_each_member's_sign": {"agree": 2, "disagree": 0}, "on_each_pair's_order": {"agree": 1, "disagree": 0}, "mean_difference": 0.75, "mean_absolute_difference_as_percent_of_the_mean_size": 9.0, "mean_absolute_difference_in_changes_between_members_as_percent_of_their_mean_size": 0.0}}}, {"quantity": "the energy of the change from the bare film, against free HCl at 0 K, in eV for each (HCl taken up)", "methods_and_checks": ["Single points, in VASP unless another code is named, on r²SCAN+rVV10 structures that the learned potential PET-MAD searched, at 0 K with static nuclei. One-shot HSE06 is HSE06's energy and levels on r²SCAN+rVV10's orbitals, without self-consistency. It hasn't been checked against measurements. A search with twice the effort, from another seed, found a lower form, by over 0.02 J/m², in 3 of 34 films with an ending or moved ions that keep their phase. The largest gain was 0.09 J/m², or 8% of their mean surface energy. The records give the forms so found, but a film with no such start may have missed as much."], "members": [{"member": "n = 1", "r²SCAN+rVV10": -2.741, "r²SCAN": -2.593, "PBEsol": -2.39, "LDA": -2.653, "one-shot HSE06": -2.506}, {"member": "n = 3", "r²SCAN+rVV10": -1.758, "r²SCAN": -1.561, "PBEsol": -1.509, "LDA": -1.871, "one-shot HSE06": -1.407}], "agreement": {"margin": 0.03, "all methods": {"on_each_member's_sign": {"agree": 2, "disagree": 0}, "on_each_pair's_order": {"agree": 1, "disagree": 0}}, "r²SCAN against r²SCAN+rVV10": {"on_each_member's_sign": {"agree": 2, "disagree": 0}, "on_each_pair's_order": {"agree": 1, "disagree": 0}, "mean_difference": 0.173, "mean_absolute_difference_as_percent_of_the_mean_size": 7.7, "mean_absolute_difference_in_changes_between_members_as_percent_of_their_mean_size": 5.0}, "PBEsol against r²SCAN+rVV10": {"on_each_member's_sign": {"agree": 2, "disagree": 0}, "on_each_pair's_order": {"agree": 1, "disagree": 0}, "mean_difference": 0.3, "mean_absolute_difference_as_percent_of_the_mean_size": 13.3, "mean_absolute_difference_in_changes_between_members_as_percent_of_their_mean_size": 10.4}, "LDA against r²SCAN+rVV10": {"on_each_member's_sign": {"agree": 2, "disagree": 0}, "on_each_pair's_order": {"agree": 1, "disagree": 0}, "mean_difference": -0.0125, "mean_absolute_difference_as_percent_of_the_mean_size": 4.5, "mean_absolute_difference_in_changes_between_members_as_percent_of_their_mean_size": 20.4}, "one-shot HSE06 against r²SCAN+rVV10": {"on_each_member's_sign": {"agree": 2, "disagree": 0}, "on_each_pair's_order": {"agree": 1, "disagree": 0}, "mean_difference": 0.293, "mean_absolute_difference_as_percent_of_the_mean_size": 13.0, "mean_absolute_difference_in_changes_between_members_as_percent_of_their_mean_size": 11.8}}}, {"quantity": "the mean surface stress, in N/m", "methods_and_checks": ["Single points, in VASP unless another code is named, on r²SCAN+rVV10 structures that the learned potential PET-MAD searched, at 0 K with static nuclei. One-shot HSE06 is HSE06's energy and levels on r²SCAN+rVV10's orbitals, without self-consistency. It hasn't been checked against measurements. A search with twice the effort, from another seed, found a lower form, by over 0.02 J/m², in 3 of 34 films with an ending or moved ions that keep their phase. The largest gain was 0.09 J/m², or 8% of their mean surface energy. The records give the forms so found, but a film with no such start may have missed as much."], "members": [{"member": "n = 1", "r²SCAN+rVV10": -0.25}, {"member": "n = 3", "r²SCAN+rVV10": -1.96}]}, {"quantity": "the polar shift in the film's middle, as a percentage of the crystal's", "methods_and_checks": ["Single points, in VASP unless another code is named, on r²SCAN+rVV10 structures that the learned potential PET-MAD searched, at 0 K with static nuclei. One-shot HSE06 is HSE06's energy and levels on r²SCAN+rVV10's orbitals, without self-consistency. It hasn't been checked against measurements. A search with twice the effort, from another seed, found a lower form, by over 0.02 J/m², in 3 of 34 films with an ending or moved ions that keep their phase. The largest gain was 0.09 J/m², or 8% of their mean surface energy. The records give the forms so found, but a film with no such start may have missed as much. With hydrogen on the faces, the levels depend on which of several nearly tied arrangements is lowest. In 33 of our first 94 watered films with several forms, those within 0.1 eV of each other differed by over 0.5 eV in the vacuum's step, and by up to 1.9 eV, or 30% of an ionisation energy."], "members": [{"member": "n = 1", "r²SCAN+rVV10": 94.0}, {"member": "n = 3", "r²SCAN+rVV10": 89.0}]}]}